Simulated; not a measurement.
{"formula": "SrCuF4", "space_group": "I4/mcm", "property": "lattice thermal conductivity", "of": {"temperature_K": 600}, "method": {"name": "the phonons' Boltzmann equation with three-phonon, four-phonon and isotope scattering but none by spins, and wave-like tunnelling between branches, on forces from r²SCAN", "program": "The DFT code, phono3py 4.13 and FourPhonon 1.3, with our own scripts for the force constants", "known_error": "In our tests near 300 K, some in PBEsol, crystals that were too anharmonic for this method or had imaginary modes came out at 0.3 to 4 times the measured value."}, "notes": ["The forces are those of the antiferromagnetic state that was calculated, at 0 K. Heat that the spins carry is left out, and so is their scattering of phonons. That scattering would lower the lattice's part, above all where the spins are disordered. In our test at 300 K, MnF₂, MnO and MnTe, and NiO and Fe₂O₃ with a U, came out at 0.7 to 1.4 times their measured conductivities, but Cr₂O₃ at 3.4 times.", "Wavevectors q are in the reciprocal axes of the conventional cell.", "The remaining notes are on the crystal's structure and ground state.", "r²SCAN can choose the wrong magnetic order, or give one to a crystal that really has none."], "caution": "Some of these results are doubtful; see the notes after them.", "structure": {"cell": {"a": 5.66, "c": 10.591}, "sites": [["Sr", "4a", 0, 0, 0.25], ["Cu", "4d", 0, 0.5, 0], ["F", "16l", 0.1697, 0.6697, 0.1241]], "relaxed_in": "r²SCAN", "starting_structure": "a measured one from the Crystallography Open Database"}, "values": {"conductivity_W_per_m_K": null}, "ground_state": {"method": "r²SCAN", "program": "dft", "energy_above_hull_meV_per_atom": 0, "magnetic_order": "antiferromagnetic"}, "notes_on_the_results": {"notes": ["The conductivity isn't settled, since at 600 K the calculated widths of its phonons are on average 9.6% of their frequencies, and we trust this perturbation theory only up to 8%. Without four-phonon scattering, whose calculated rates are unsure once they are so high, the mean width would be 6.2%. The fitted force constants give no imaginary phonon.", "The solution itself came to 1.83 W/(m K), as a mean over directions. That and the figures below may be far off, and count as no values. In our tests, crystals that were too anharmonic mostly came out at 0.4 to 0.9 times their measured conductivities, but CuI at 4 times. The force constants were fitted to the forces in 40 randomly displaced supercells, with Born charges found by perturbation theory with PBEsol+U, on the crystal as relaxed in that, with a U of 7 eV on Cu.", "By direction, the solution came to 1.79 W/(m K) in the plane of a and b, and 1.92 along c.", "The heat capacity is 2.82 MJ/(m³ K). In displacements as large as classical thermal motion's, the cubic forces are 30% of the harmonic ones. The strongest bonds set that figure, which says little of a loosely held atom. Over all the modes, most of which carry little heat, the phonons' widths are on average 9.6% of their frequencies, and would be 6.2% without four-phonon scattering. Four-phonon collisions make 24% of the scattering of those that carry the heat.", "Half of the heat is carried by phonons below 49 cm⁻¹, and nine tenths below 161, in a spectrum that reaches 550 and whose widest gap runs from 404 to 466. Half is carried by free paths of over 11 nm, in modes that hold 0.75% of the heat capacity. Half is carried by phonons that are faster than 2.4 km/s, and half by those that live longer than 4.3 ps. These medians follow whichever modes still carry the heat, so more scattering can raise them.", "By frequency, in steps of 25 cm⁻¹ from zero, the shares of the heat are 18, 33, 16, 8, 8, 6, 3, 2, 1 and 2%, with 4% above 250. By branch, counted from the lowest at each wavevector, the first 6 carry 24, 27, 19, 1, 1 and 5%, and the other 30 together 24%.", "These are the 8 modes with the largest shares of the heat on this mesh of 810 wavevectors, each with its number of equivalent wavevectors, its frequency, speed and lifetime, and their joint share: branch 1 at q = (1/9, 0, 1/5), ×8, 23 cm⁻¹, 2.5 km/s, 30 ps, 5.1%; branch 3 at q = (1/9, 0, 0), ×4, 31 cm⁻¹, 4.6 km/s, 12 ps, 4.0%; branch 3 at q = (0, 0, 1/5), ×2, 35 cm⁻¹, 5.5 km/s, 14 ps, 3.3%; branch 3 at q = (1/9, 0, 1/5), ×8, 45 cm⁻¹, 4.7 km/s, 5.2 ps, 3.1%; branch 2 at q = (1/9, 0, 0), ×4, 18 cm⁻¹, 2.8 km/s, 24 ps, 3.0%; branch 1 at q = (1/9, 0, 0), ×4, 16 cm⁻¹, 2.4 km/s, 27 ps, 2.6%; branch 2 at q = (1/9, 1/9, 1/5), ×8, 29 cm⁻¹, 2.5 km/s, 17 ps, 2.5%; branch 2 at q = (1/9, 0, 1/5), ×8, 24 cm⁻¹, 2.7 km/s, 12 ps, 2.4%. The modes nearest Γ also stand for the longer waves that the mesh misses, so their shares, and those of the lowest frequencies, depend on the mesh. The four-phonon rates are sampled at random, so the lifetime and share of a mode that is scattered mostly that way can be far off.", "It would be 35% higher without four-phonon scattering, the same with one isotope of each element, and the same by relaxation times. Tunnelling between modes gives 24% of it, or 0.43 W/(m K), which is left out of the shares of the heat above. Our own correction for the longest sound waves, which phono3py's mesh samples poorly, gives 10% of the conductivity. In grains of 100 nm, whose walls scatter every phonon, it is 1.58 W/(m K), or 86% as much. Of the heat in those grains, tunnelling aside, half is carried below 58 cm⁻¹ and nine tenths below 179, and the lowest three branches carry 63%. With the bulk crystal's tunnelling, the conductivity within such a grain is 1.55 W/(m K) along a, 1.55 along b and 1.66 along c. Tunnelling isn't calculated again for the mean values without four-phonon scattering, with one isotope of each element and in grains, but is held at 0.43 W/(m K).", "By the fitted force constants, the lowest optical mode at Γ is 74 cm⁻¹, with 96% of its kinetic energy on F; and the lowest mode of the waves that double the cell, at the zone-boundary point q = (0, 0, 1), is 48 cm⁻¹, with 68% of its kinetic energy on F and 32% on Sr.", "At 600 K its phonons are strongly damped. Heat then also shifts their frequencies, which is left out, and can change the value by a third or more.", "A separate calculation of its harmonic spectrum, by frozen waves, found no imaginary mode at its own wavevectors.", "The remaining notes are on the crystal's structure and ground state.", "Learned potentials relaxed some other structures of this formula and put them higher, and DFT didn't calculate them, so one may still be lower.", "Without a U, the gap in r²SCAN of a compound with moments on an open d shell can be several times too narrow."]}, "run_times": {"this_property": ["Drawing of randomly displaced supercells: 1 s on 4 vCPUs (AMD EPYC).", "r²SCAN single point, 44 runs (spin-polarised): from 12 s (72 atoms, 2 k-points) to 73 s (120 atoms, 6 k-points) on 16 vCPUs (AMD EPYC), summing to 25 min.", "PBEsol+U single point, 5 runs (24 atoms, spin-polarised): from 7 s (16 k-points, light settings) to 24 s (128 k-points) on 4 vCPUs (AMD EPYC), summing to 71 s.", "PBEsol+U search for the lowest filling of the orbitals, 2 runs (24 atoms, 8 k-points, spin-polarised, light settings): 7 to 15 s each on 4 vCPUs (AMD EPYC).", "PBEsol+U relaxation (24 atoms, 36 k-points, spin-polarised, 5 steps): 10 s on 16 vCPUs (AMD EPYC).", "PBEsol+U single point with band energies, 2 runs (24 atoms, 128 k-points, spin-polarised): 12 s (bands at 12 k-points) and 17 s (bands at 43 k-points) on 16 vCPUs (AMD EPYC).", "PBEsol+U DFPT permittivity and Born charges with their ground state (24 atoms, 36 k-points, spin-polarised): 1.9 min on 16 vCPUs (AMD EPYC).", "phono3py and FourPhonon, phonon Boltzmann transport with three-phonon scattering and randomly sampled four-phonon processes, after a fit of force constants to given forces (12 atoms, 810 three-phonon q-points): 3.9 min on 16 vCPUs (AMD EPYC).", "Together these used 8.5 vCPU-hours."]}}